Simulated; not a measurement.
{"formula": "RhCu5Al6", "space_group": "Cmmm", "property": "electric field gradients and quadrupole couplings", "method": {"name": "r²SCAN", "program": "dft", "known_error": "In our tests on 74 crystals, 83 quadrupole couplings of various elements lay typically 10% from the measured ones, and within 25% four times in five, though small ones can be far off."}, "notes": ["The gradients are for atoms at rest. Vzz is the tensor's principal value of largest size. A coupling is the size of eQVzz/h, for the isotope's tabulated quadrupole moment Q (Stone, IAEA, INDC(NDS)-0833, 2021). A site's number counts its element's sites in the structure's order."], "caution": "Some of these results are doubtful; see the notes after them.", "structure": {"cell": {"a": 4.184, "b": 12.553, "c": 5.917}, "sites": [["Rh", "2a", 0, 0, 0], ["Cu", "2d", 0, 0, 0.5], ["Cu", "4i", 0, 0.3361, 0], ["Cu", "4j", 0, 0.3298, 0.5], ["Al", "4l", 0, 0.5, 0.2547], ["Al", "8n", 0, 0.1671, 0.2478]], "relaxed_in": "r²SCAN", "starting_structure": "a calculated one from the Alexandria database"}, "values": {"sites": {"Rh": {"Vzz_1e21_V_per_m2": -1.83, "asymmetry": 0.29}, "Cu1": {"Vzz_1e21_V_per_m2": -1.51, "asymmetry": 0.75, "Vzz_axis": "along c", "isotope": "63Cu", "quadrupole_coupling_size_MHz": 8.05, "highest_NQR_line_MHz": 4.39}, "Cu2": {"Vzz_1e21_V_per_m2": 0.71, "asymmetry": 0.67, "Vzz_axis": "along c", "isotope": "63Cu", "quadrupole_coupling_size_MHz": 3.78, "highest_NQR_line_MHz": 2.02}, "Cu3": {"Vzz_1e21_V_per_m2": 0.45, "asymmetry": 0.25, "Vzz_axis": "along a", "isotope": "63Cu", "quadrupole_coupling_size_MHz": 2.4, "highest_NQR_line_MHz": 1.21}, "Al1": {"Vzz_1e21_V_per_m2": 1.08, "asymmetry": 0.62, "isotope": "27Al", "quadrupole_coupling_size_MHz": 3.82, "highest_NQR_line_MHz": 1.07}, "Al2": {"Vzz_1e21_V_per_m2": -1.15, "asymmetry": 0.2, "isotope": "27Al", "quadrupole_coupling_size_MHz": 4.09, "highest_NQR_line_MHz": 1.22}}}, "ground_state": {"method": "r²SCAN", "program": "dft", "energy_above_hull_meV_per_atom": 18, "magnetic_order": "none"}, "notes_on_the_results": {"notes": ["At Cu2, a coarser mesh of k-points changes the gradient by 7%.", "At Cu3, a coarser mesh of k-points changes the gradient by 19%.", "By Löwdin's projections, Cu1's d orbitals hold 9.72 electrons, and dxy + dx²−y² − (dxz + dyz)/2 − dz² is −0.01, with z along the axis of Vzz; Cu2's d orbitals hold 9.72 electrons, and dxy + dx²−y² − (dxz + dyz)/2 − dz² is 0.00, with z along the axis of Vzz; Cu3's d orbitals hold 9.71 electrons, and dxy + dx²−y² − (dxz + dyz)/2 − dz² is 0.00, with z along the axis of Vzz. These counts move charge from anions to cations, so they compare only between sites with like neighbours, and to about 0.03 electron. A positive imbalance makes Vzz more positive, but uneven p orbitals, which aren't counted, often outweigh it.", "At Rh, Al1 and Al2, a coarser mesh of k-points may change the gradient by up to a quarter, or by 0.04 × 10²¹ V/m² where it is small."]}, "run_times": {"this_property": ["r²SCAN single point with electric field gradients (12 atoms, 1,200 k-points): 16 s on 16 vCPUs (AMD EPYC).", "r²SCAN single point with electric field gradients (12 atoms, 560 k-points): 30 s on 4 vCPUs (AMD EPYC).", "r²SCAN single point (12 atoms, 560 k-points): 41 s on 4 vCPUs (AMD EPYC).", "Together these used 9.0 vCPU-minutes."]}}